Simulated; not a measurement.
{"formula": "ScAl3", "space_group": "R-3m", "property": "surface energy and work function", "of": {"face": "(1 0 -1 1)", "termination": "half a plane of ScAl, with Sc at 1.09 Å beneath it as cut"}, "method": {"name": "r²SCAN on a slab", "program": "dft", "known_error": "In our r²SCAN tests, work functions were 0.2 eV too low on average and up to 0.7 (37 faces of 16 crystals), and five elements' mean surface energies within 21% of measurement; compounds' are untested."}, "notes": ["The surface stress is rough: in our test on one face of a metal, it went from 0.8 to 1.9 N/m with the mesh and the thickness.", "The cut leaves half of one plane on each side, and a face that ends in a whole plane can have very different values.", "The cut breaks 28.7 Sc–Al (2.87 to 2.92 Å) and 19.1 Al–Al (2.84 to 3.08 Å) bonds per nm², for the two new faces together.", "The slab is bare and stoichiometric. A learned potential (PET-OMat) chose its cut and starting positions, from which r²SCAN relaxed it. A reconstruction may have been missed, and no other thickness was tried."], "values": {"surface_energy_J_per_m2": 1.35, "work_function_eV": 3.79, "tensile_surface_stress_averaged_over_directions_N_per_m": 1.5, "outer_atoms_move_out_from_slab_middle_A": {"Al": -0.15, "Sc": -0.07}}, "structure": {"cell": {"a": 5.84, "c": 20.875}, "sites": [["Sc", "3a", 0, 0, 0], ["Sc", "6c", 0, 0, 0.222], ["Al", "9e", 0.5, 0, 0], ["Al", "18h", 0.1576, 0.8424, 0.5555]], "relaxed_in": "r²SCAN", "starting_structure": "a calculated one from the Alexandria database", "slab": {"atoms": 72, "thickness_A": 14.7, "surface_cell": {"a": 5.84, "b": 14.32, "gamma": 90.0}}}, "ground_state": {"method": "r²SCAN", "program": "dft", "energy_above_hull_meV_per_atom": 26, "magnetic_order": "none"}, "notes_on_the_results": {"notes": ["Another cut of this face gives 1.36 J/m², as the mean of its two sides.", "The remaining notes are on the crystal's structure and ground state.", "The crystal lies 26 meV per atom above another structure of this formula, one from the Materials Project in space group Pm-3m."]}, "run_times": {"this_property": ["The learned potential PET-OMat, first guess at the structure, which DFT may not use (12 atoms): 6 s on 4 vCPUs (AMD EPYC).", "The learned potential PET-OMat, screening and relaxations of candidate slabs, 3 runs (at most 112 atoms): from 53 s (1 face) to 3.2 min (13 faces) on 16 vCPUs (Intel Xeon), summing to 5.1 min.", "r²SCAN relaxation in a fixed cell, 4 runs (cell with vacuum): from 10 s (24 atoms, 49 k-points, 4 steps) to 52 s (72 atoms, 21 k-points, 5 steps) on 16 vCPUs (AMD EPYC), summing to 2.5 min.", "r²SCAN single point, 8 runs: from 8 s (12 atoms, 10×10×10 k-mesh) to 67 s (72 atoms, 40 k-points, cell with vacuum) on 16 vCPUs (AMD EPYC), summing to 4.7 min.", "Together these used 3.3 vCPU-hours.", "These runs were for 4 cuts of its faces together."]}}